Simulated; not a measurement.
{"property": "capture of carriers at a defect's level", "host": "rutile TiO₂", "formula": "TiO2", "space_group": "P4_2/mnm", "defect": "Co on a site of Ti", "symbol": "Co_Ti", "level": "(+2/+1)", "series": ["Capture at the levels of Co_Ti in rutile TiO₂", "Capture at the (+2/+1) level of Co_Ti in rutile TiO₂, alone and with a neighbouring defect", "Capture at the (+2/+1) level of defects on a site of Ti in rutile TiO₂", "Capture at the (+2/+1) level of Co on a cation's site, in several hosts"], "method": "Every value is calculated by DFT, and not measured, in our plane-wave PAW DFT code. Each is under its method's name: the screened hybrid HSE06; DD-r²SCAN, which is r²SCAN with a share of 1/ε∞ = 0.143 of unscreened exact exchange; the middle-range hybrid HISS; or plain r²SCAN, whose gap is too narrow. The cell has 144 sites, on r²SCAN's lattice, with one mean-value k-point and smooth cutoffs centred on 510 eV (HSE06 and HISS) and 540 eV (DD-r²SCAN and r²SCAN). Each charge's start came from a search of many sites, shapes and spins in r²SCAN and HSE06. HSE06 relaxed those starts. To find two states that a downhill path joins, one charge's structure is then given the other charge and relaxed. Each method relaxed both states at those spins, and followed each along the line through the minima, with closed shells kept unpolarised. Lower electronic states were searched for at both minima's structures, and not at the other points. The points take a looser SCF tolerance than the default, which moved a test's energy by under 0.2 meV. Where the carrier leaves its orbital on the defect, the difference of the two curves is extended as a straight line. Levels have Kumagai and Oba's correction (Phys. Rev. B 89, 195205), and count from that method's own band edges. The ions beyond the cell are added, as a second vibration that a point charge displaces, to the relaxation energies, Huang–Rhys factors, light, barriers and cross-sections. Cross-sections follow Alkauskas, Yan and Van de Walle (Phys. Rev. B 90, 075202), on each method's anharmonic curves. All take HSE06's electron–phonon coupling with the bands within 26 meV of the edge, uncorrected for the cell's charge, and a point charge's Sommerfeld factor at HSE06's harmonic mean mass. That analysis is by our own code. There is no spin–orbit coupling, dispersion term, vibrational entropy or narrowing of the gap by vibrations.", "lab_check": {"result": "This kind missed most of the marks that were set before it was compared with measurements. Only its levels passed. The figures are HSE06's, mostly for Si, Ge and GaN, and no gate oxide or silicon nitride was checked.", "levels": "Passed in HSE06 and DD-r²SCAN, and missed in the other two. 55 of 57 were found, and missed by 0.13 eV on average (10% of the gap), and by up to 0.67. DD-r²SCAN's missed by 0.13, HISS's by 0.18 and r²SCAN's by 0.28. Differences within a host missed by 0.14 eV, which is 90% of their mean size, though those over 0.2 eV had the right sign in 93% of pairs. The only three in oxides (Ga₂O₃ and ZnO) were all about 0.4 eV too shallow (34 to 71% of their depth). HSE06's gaps of GaN and AlN are 8% too narrow, and the other hybrids' 5 to 16% too wide. Oxides' gaps may be further off.", "relaxation_energies": "Missed. 20 were too large by 0.17 eV on average (53% of the measured mean), as an offset and not a factor, and the other hybrids' were larger still. In GaN about 0.07 eV of that comes from how the measured ones are defined. Changes within a host were good to 28%, and those over 0.1 eV had the right sign in 96% of pairs. Ten phonon energies were 37% too low, largely as they leave out the ions beyond the cell.", "light": "Missed. All 16 energies were too low, by 0.45 eV on average (17%; DD-r²SCAN's missed by 12% and HISS's by 11%) and by up to 1.3 in ZnO, though changes over 0.2 eV within a host all had the right sign. Ten widths in GaN were within 11% on average, but their order was unreliable.", "cross_sections": "Missed badly. 30 of 44 got a value. The 16 that release under three times their relaxation energy were off by a median factor of 10, and by up to 10⁵. The other 14 were off by a median factor of about 6,000, and by up to 10¹⁰ or more, nearly all too low, as were all 7 at attractive centres.", "barriers": "Missed. The cross-sections' own had a value for only 11, which missed by 0.02 eV on average, or as much as their size. Of the 16 classical barriers on the curves, 8 were under 0.1 eV, and the rest were 0.12 to 2.3 eV. So a high barrier or a small cross-section here doesn't show that the real capture is slow."}, "known_error": "A random sample, of 69 levels of 25 defects, was repeated in HSE06 in a cell about twice as large, at one k-point. In gaps over 2 eV the levels moved by 0.3% of the gap on average, the relaxation energies by 1.5% of their mean and the barriers by 5% of theirs. In narrower gaps those were 1.3%, 7% and 27%, the last mostly in a few cases. Cross-sections typically moved under twofold, but at worst by over 10⁵ (in Ge). By the later, fuller set of those repeats, about one in nine distances between the minima, and one in seven Huang–Rhys factors, moved by 10% or more. Searching 26 crossings in all coordinates changed their barriers by about 20% of their mean, and lowered 5 by over 0.1 eV. In a small cell, VASP's HSE06 repeated 172 sums of the two relaxation energies to 0.3% of their mean in the wider gaps, and to 0.5% in the narrower. In one more it ended in another electronic state, and was 55% higher. A barrier that rests on an extended curve is rough. Searching 47 defects again, with three times the random moves, found a state that was over 0.1 eV lower at 5 of their 154 stable charges (3%), all in oxides.", "definitions": "Q is the mass-weighted distance along the straight line from the higher charge's minimum (x = 0) to the lower's (x = 1). A charge's relaxation energy is its energy at the other's structure above its own minimum. Its phonon energy is from the cell's curvature along Q about that minimum, and its Huang–Rhys factor counts the phonons in its relaxation. A barrier on the curves is the least classical energy at which the two states meet, with the carrier at its band's edge. Tunnelling or a crossing off the line can make a real activation energy far lower, and a repulsive centre's field adds to it. Marcus's is (released − λ)²/4λ, for the mean relaxation energy λ, where the two are within twofold. A capture is inverted if it releases more than the final charge's relaxation energy. Light's energies are vertical ones, between the level and that band's edge. They're given where they lie in the gap and both charges keep the carrier on the defect, and don't show that it glows. A width is at half height, for a Gaussian. It takes one vibration along the line for all those in the cell, and so is narrower than they would give wherever soft and stiff ones both take part. A cross-section is for direct capture by many phonons alone, into one final structure, and is the coefficient over √(3kT/m), with the density-of-states mass. It leaves out capture through excited or hydrogen-like states, other vibrations, Auger capture and light, so a real one can be far larger. The carrier is taken to be in its band, though many oxides trap holes by themselves. A host's atom between the sites, with an empty site beside it, has sometimes just swung aside by about 1 Å, with its bonds whole. A small v is a vacancy.", "notes_with_values_in_HSE06_unless_they_name_another_method": ["This host has a very soft polar vibration, so its values depend more than most on the cell and the lattice.", "In this host HSE06 traps a hole with no defect, about 0.23 eV from its band's edge, and an electron about 0.21 eV from its own. So a defect binds one only by as much as its level is deeper than that.", "Some of these results are doubtful; see the notes after them."], "band_gap_eV": {"HSE06": 3.42, "DD-r²SCAN": 3.47, "HISS": 4.16, "r²SCAN": 2.22}, "level_above_valence_band_eV": {"HSE06": 0.52, "DD-r²SCAN": 0.63, "HISS": 1.04}, "distance_between_the_minima_u½Å": {"HSE06": 4.43, "DD-r²SCAN": 3.66, "HISS": 3.09}, "longest_move_of_an_atom_Å": {"HSE06": 0.23, "DD-r²SCAN": 0.22, "HISS": 0.24}, "part_of_each_relaxation_energy_from_ions_beyond_the_cell_eV": 0.26, "states": [{"charge": 2, "net_spin_μB": 3, "structure_in_HSE06": "One Co lies on a 6-fold site of Ti, with 6 O at 1.80 to 1.92 Å.", "relaxation_is_a_rough_one_from_an_extended_curve_in": "HSE06, DD-r²SCAN and HISS", "relaxation_energy_eV": {"HSE06": 1.01, "DD-r²SCAN": 1.06, "HISS": 1.45}, "phonon_energy_meV": {"HSE06": 22, "DD-r²SCAN": 25, "HISS": 33}, "Huang_Rhys_factor": {"HSE06": 38.0, "DD-r²SCAN": 35.0, "HISS": 38.0}}, {"charge": 1, "net_spin_μB": 2, "structure_in_HSE06": "One Co lies on a 6-fold site of Ti, with 6 O at 1.79 to 1.93 Å.", "relaxation_energy_eV": {"HSE06": 1.13, "DD-r²SCAN": 1.1, "HISS": 1.37}, "phonon_energy_meV": {"HSE06": 24, "DD-r²SCAN": 27, "HISS": 36}, "Huang_Rhys_factor": {"HSE06": 39.0, "DD-r²SCAN": 34.0, "HISS": 34.0}}], "electron_capture": {"reaction": "Co_Ti(+2) + e⁻ → Co_Ti(+1)", "centre": "attractive", "energy_released_eV": {"HSE06": 2.9, "DD-r²SCAN": 2.84, "HISS": 3.11}, "barrier_rests_on_an_extended_curve_in": "HSE06, DD-r²SCAN and HISS", "Marcus's_barrier_eV": {"HSE06": 0.78, "DD-r²SCAN": 0.72, "HISS": 0.52}, "emitted_light_eV": {"HSE06": 1.77, "DD-r²SCAN": 1.74, "HISS": 1.75}, "its_width_at_0_K_eV": {"HISS": 0.53}, "doubts_on_the_cross_section": "The coupling along the line is very weak, as it is where symmetry forbids it, so other vibrations, or a band just past the edge, may carry the capture. The coupling was taken at a minimum beyond the stretch over which the curves follow one orbital, so it may be another orbital's. An attractive centre often captures much faster through its hydrogen-like states.", "direct_multiphonon_cross_section_at_300_K_cm²": {"HSE06": "under 1e-24", "DD-r²SCAN": "under 1e-24", "HISS": "under 1e-24"}, "in_HSE06": {"coupling_eV_per_u½Å": 0.0005, "coupling_taken_at": "Co_Ti(+2)", "Sommerfeld_factor_at_300_K": 1.3}}, "hole_capture": {"reaction": "Co_Ti(+1) + h⁺ → Co_Ti(+2)", "centre": "repulsive", "energy_released_eV": {"HSE06": 0.52, "DD-r²SCAN": 0.63, "HISS": 1.04}, "barrier_rests_on_an_extended_curve_in": "HSE06, DD-r²SCAN and HISS", "barrier_on_the_curves_eV": {"HSE06": 0.08, "DD-r²SCAN": 0.05, "HISS": 0.03}, "Marcus's_barrier_eV": {"HSE06": 0.07, "DD-r²SCAN": 0.05, "HISS": 0.02}, "absorbed_light_that_frees_the_carrier_eV": {"HSE06": 1.65, "DD-r²SCAN": 1.73, "HISS": 2.41}, "doubts_on_the_cross_section": "The coupling was taken at a minimum beyond the stretch over which the curves follow one orbital, so it may be another orbital's.", "direct_multiphonon_cross_section_at_300_K_cm²": {"HSE06": 1.7e-15, "DD-r²SCAN": 3e-15, "HISS": 3.6e-15}, "its_range_among_the_hybrids_in_decades": 0.3, "in_HSE06": {"coupling_eV_per_u½Å": 0.024, "coupling_taken_at": "Co_Ti(+2)", "Sommerfeld_factor_at_300_K": 0.79, "coefficient_at_300_K_cm³_per_s": 1.2e-08, "cross_section_cm²": {"150 K": 7.5e-16, "450 K": 2.4e-15}, "its_activation_energy_near_300_K_eV": 0.03}}, "agreement_between_methods": {"the_level_lies": {"in the gap's lower half": "HSE06, DD-r²SCAN and HISS"}, "the_lower_barrier_on_the_curves_is": {"the hole's": "HSE06, DD-r²SCAN and HISS"}, "the_electron's_capture_is": {"inverted": "HSE06, DD-r²SCAN and HISS"}, "the_hole's_capture_is": {"not inverted": "HSE06, DD-r²SCAN and HISS"}, "range_of_λ_among_the_hybrids_as_percent_of_its_mean": 29}, "atoms_in_HSE06": {"orbital_that_takes_the_carrier": "By Löwdin's projections at x = 0.5 and one k-point, which can make like atoms differ, it has 59% on O2 (mostly p) and 13% on Co1 (mostly d), and 3% on the half of the atoms that is furthest from the defect.", "bonds_and_near_distances_that_change_most_Å_from_+2_to_+1": ["Ti2–O2 2.213 → 1.950", "O2–Ti1 2.164 → 1.914", "Ti2–O8 1.825 → 2.024", "O7–Ti1 1.819 → 1.975", "Ti4–O10 1.981 → 2.136", "Ti3–O9 2.068 → 1.925"], "columns": "atom | place at x = 0, in Å from the defect's middle | move to x = 1, in Å | moments at x = 0 and 1, in μB | Bader charges likewise", "nearest_atoms": ["Co1 | 0.00 0.00 0.00 | -0.01 -0.01 -0.02 | 0.42 0.41 | 1.68 1.68", "O1 | -1.27 -1.27 -0.01 | 0.00 -0.01 -0.02 | 0.75 0.71 | -0.74 -0.76", "O2 | 0.85 -0.87 -1.36 | 0.03 -0.02 -0.11 | 0.76 0.00 | -0.72 -1.14", "O3 | -0.87 0.85 -1.36 | 0.00 -0.01 0.00 | 0.77 0.71 | -0.72 -0.75", "O4 | -0.88 0.88 1.45 | -0.01 0.00 -0.01 | 0.00 -0.01 | -1.13 -1.14", "O5 | 0.88 -0.88 1.45 | 0.00 0.00 -0.01 | 0.00 0.01 | -1.14 -1.14", "O6 | 1.35 1.36 0.01 | 0.01 -0.01 -0.02 | 0.02 0.01 | -1.14 -1.15", "Ti1 | -0.03 -0.03 -3.15 | 0.09 -0.13 0.11 | 0.00 0.00 | 2.42 2.45", "Ti2 | 2.42 -2.43 -1.47 | -0.19 0.13 0.02 | 0.00 0.00 | 2.44 2.46", "O7 | -0.90 0.89 -4.46 | 0.02 -0.01 0.03 | 0.00 0.00 | -1.20 -1.22", "O8 | 3.71 -3.72 -1.48 | -0.02 0.02 -0.01 | 0.00 0.00 | -1.22 -1.23", "Ti3 | -6.85 2.24 -4.43 | -0.08 0.10 -0.01 | 0.00 0.00 | 2.46 2.46", "Ti4 | -2.36 2.25 -4.45 | 0.17 -0.03 0.05 | 0.00 0.00 | 2.46 2.46", "O9 | -8.31 3.71 -4.42 | 0.00 -0.01 -0.02 | 0.00 0.00 | -1.22 -1.23", "O10 | -3.71 3.69 -4.42 | -0.01 0.01 0.00 | 0.00 0.00 | -1.22 -1.21"]}, "curves_in_HSE06": {"columns": "x | Q in u½Å | the cell's energy in eV above its own minimum, of Co_Ti(+2) | of Co_Ti(+1). Brackets mark a point that the curve leaves out, as one charge's electrons are changing their state there or before it, and a dash one that wasn't obtained.", "points": ["-1.22 | -5.42 | 2.644 | –", "-0.95 | -4.23 | 1.442 | –", "-0.67 | -2.99 | 0.642 | (1.809)", "-0.38 | -1.70 | 0.184 | (1.245)", "0.00 | 0.00 | 0.000 | (0.872)", "0.25 | 1.11 | 0.063 | 0.538", "0.50 | 2.22 | 0.230 | 0.263", "0.75 | 3.33 | 0.460 | 0.073", "1.00 | 4.43 | (0.528) | 0.000", "1.36 | 6.01 | (0.728) | 0.200", "1.60 | 7.09 | (1.165) | 0.642", "1.84 | 8.18 | (1.960) | 1.443", "2.08 | 9.21 | (3.156) | 2.646"]}, "host_crystal": {"primitive_cell_Å": ["0.0000 0.0000 2.9532", "4.5962 0.0000 0.0000", "0.0000 4.5962 0.0000"], "supercell_matrix": [[3, 0, 2], [-3, 2, 0], [-3, 0, 2]], "nearest_image_Å": 12.8, "means_over_directions_in_r²SCAN": {"optical_permittivity": 7.0, "static_permittivity": 562.0, "mean_longitudinal_optical_phonon_meV": 95}, "masses_of_one_band_and_valley_in_HSE06": {"electron": {"density_of_states": 0.89, "harmonic_mean": 0.84}, "hole": {"density_of_states": 2.6, "harmonic_mean": 2.6}}}, "notes_on_the_results": {"notes_with_values_in_HSE06_unless_they_name_another_method": ["The search for starts, in HSE06 or r²SCAN, met a state well under its own lowest Co_Ti(+2), at this charge or another, in which the host had rearranged further or another defect had formed. That state wasn't taken as a start.", "Co_Ti(+1) is never the lowest charge (a negative U), by at least 0.02 eV: +2 and 0 are equal at 0.51 eV from the valence band's edge.", "In HSE06 and DD-r²SCAN the carrier changes its orbital on the defect between the minima. The curves keep to one orbital, so barriers beyond that change are less sure.", "In r²SCAN a carrier spread over the cell on relaxing, so there are no values.", "With no defect, this host traps two holes in HSE06 as an O–O bond, and this level is little deeper than that, if at all. "]}, "run_times": ["HSE06 relaxation and search for lower electronic states in our DFT code, 3 runs (144 atoms): 43 to 60 s each on one H100.", "HSE06 in our DFT code: both charges' relaxations, the points of both curves, and the searches for lower electronic states (144 atoms): 388 s on one H100.", "HSE06 relaxation of the perfect supercell, and band edges in the primitive cell, in our DFT code (144 atoms): 18 s on one H200.", "HSE06 electron–phonon couplings with the band edges in our DFT code (144 atoms): 106 s on one H100.", "DD-r²SCAN in our DFT code: both charges' relaxations, the points of both curves, and the searches for lower electronic states (144 atoms): 422 s on one H100.", "DD-r²SCAN relaxation of the perfect supercell, and band edges in the primitive cell, in our DFT code (144 atoms): 30 s on one H200.", "HISS in our DFT code: both charges' relaxations, the points of both curves, and the searches for lower electronic states (144 atoms): 485 s on one H100.", "HISS relaxation of the perfect supercell, and band edges in the primitive cell, in our DFT code (144 atoms): 29 s on one H100.", "r²SCAN in our DFT code: both charges' relaxations, the points of both curves, and the searches for lower electronic states (144 atoms): 1,320 s on 32 vCPUs (AMD EPYC 9755).", "r²SCAN relaxation of the perfect supercell, and band edges in the primitive cell, in our DFT code (144 atoms): 14 s on 32 vCPUs (AMD EPYC)."]}